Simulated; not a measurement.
{"formula": "Zr", "space_group": "P6_3/mmc", "property": "the elastic constants, and the bulk, shear and Young's moduli", "method": {"name": "small strains, starting from the crystal as relaxed in vdW-DF2", "program": "VASP 6.6.1", "run_in": "vdW-DF2", "as_run": ["VASP strained the relaxed crystal, in vdW-DF2."], "in_general": "The cell is strained slightly along each independent direction, its atoms are relaxed, and the elastic constants are read from the stresses, in the ground state's own method and magnetic order. The moduli are Hill's means for a dense polycrystal at 0 K. They say how a perfect crystal gives at first, and nothing of when it yields or breaks. Our DFT code, VASP or ABINIT gives the forces and stresses, and our own scripts fit the constants to them. Outside our DFT code they also relax the atoms, and they correct VASP's stress for its cutoff."}, "notes": ["VASP strained the relaxed crystal, in vdW-DF2."], "structure": {"cell": {"a": 3.287, "c": 5.259}, "sites": [["Zr", "2c", "1/3", "2/3", 0.25]], "relaxed_in": "vdW-DF2", "starting_structure": "a measured one from the Crystallography Open Database"}, "values": {"bulk_modulus_in_GPa": 89, "shear_modulus_in_GPa": 33, "Young's_modulus_in_GPa": 88}, "notes_on_the_results": {"notes": ["Elastic constants in GPa (atoms relaxed under strains of about 2%, x along a and y in the plane of a and b): C₁₁ = 137, C₁₂ = 62.6, C₁₃ = 63.3, C₃₃ = 153, C₄₄ = 25.9.", "A polycrystal, by Hill's mean: bulk modulus 89.4 GPa, shear modulus 33.0 GPa, Young's modulus 88.2 GPa, Poisson's ratio 0.34."]}, "run_times": {"this_calculation": ["The learned potential PET-OMat, finite-difference Hessian to precondition DFT's relaxation, 4 runs (2 atoms): 1 to 12 s each on 4 vCPUs (AMD EPYC), summing to 26 s.", "VASP, vdW-DF2 relaxation in a fixed cell for the elastic constants, 4 runs (2 atoms, 10,000 k-points): from 1.7 min (1 step) to 19 min (4 steps) on 16 vCPUs, summing to 38 min.", "Together these used 10 vCPU-hours."]}}